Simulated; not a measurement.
{"fragment": "CH3N", "formula": "CH3N", "face": "HfN(100)", "about": "Part of a network of reactions for the thermal atomic layer deposition of HfN on itself. The slab was cut from the crystal at rev-vdW-DF2's lattice (a = 4.529 Å), and is 6.9 Å thick, with its lowest 50% of atoms held and Hf and N outermost. In rev-vdW-DF2 it had the lowest surface energy of 6 endings with the film's own formula, of 6 low-index faces that aren't polar, each in its smallest cell. In rev-vdW-DF2's tests of this slab with Cl, CO and an adatom, a finer k-mesh than the energies' moved an energy of adsorption by up to 0.02 eV (1.1%), a wider cell (where the site was the same) by 0.01 eV (0.6%), and more held layers by 0.07 eV (3.0%), where the percentages are of those energies' mean size. Its low work function can bring the program's warning of density in the vacuum, but 7.5 Å more vacuum moved the energies of NH₃, NH₂ and Br by at most 0.001 eV (0.1% of their binding). Vibrations are taken on a rigid slab, so by the reduced mass the stretch of a bond to one of its N, other than H's, can be a quarter or more too low.", "method": "Plane-wave PAW DFT. rev-vdW-DF2 made the structures and vibrations, from starts that learned potentials proposed, and r²SCAN+rVV10, optB88-vdW and RPBE are single points on those structures. optB88-vdW is close kin to rev-vdW-DF2, so their agreement shows little, and RPBE has no dispersion, so it binds large fragments too weakly. A star marks what is adsorbed. Each fragment is alone in its cell on a clean face, where a film that grows is crowded and rough. Energies are electronic, with no zero-point energy unless they say so. The slab is Hf40N40, with its lowest 40 atoms held, in a cell of 1.03 nm² by 25 Å, with a dipole correction. Its k-mesh is 2×2 shifted for structures and 3×3 for energies, which are extrapolated from a Gaussian smearing of 0.2 eV. Each energy had a search for lower electronic states. rev-vdW-DF2's also tested for a magnet, and the other methods have spin only where it found one. Free molecules and solids were relaxed in rev-vdW-DF2 too, in cells and meshes of their own, and each method has one cutoff for them and the slab. Atoms count as bonded within 1.22 times the sum of their covalent radii plus 0.1 Å, and hollows of different stacking aren't told apart. Wavenumbers are with the slab held still, so by the reduced mass the stretch of a bond to one of its atoms is too low, by up to about half where that atom is much the lighter.", "search": "The learned potential PET-MAD relaxed 40 starts, which were made by docking it at random sites. It then tried 16 changes to the lowest. Another learned potential relaxed 96 more starts. DFT relaxed 4 of the proposed structures.", "known_errors": ["Against 9 binding energies of H, O and small molecules on Ru, Rh and Ir, derived from measurements, the mean absolute error was 0.33 eV (29% of the mean size) in rev-vdW-DF2, 0.49 (43%) in r²SCAN+rVV10, 0.33 (29%) in optB88-vdW and 0.29 (25%) in RPBE. In rev-vdW-DF2, all of them were too strong. RPBE's error is mostly that of NH₃ and two alkanes, which it binds too weakly or not at all. In rev-vdW-DF2, 7 differences between them of over 0.2 eV (0.61 on average) were 25% off, and 100% had the right sign. So rev-vdW-DF2 missed our pass mark (0.2 eV and 25%, with differences under 50% off and 85% right in sign). Trends between faces are barely tested. No measured case had a halogen, a precursor or a large ligand, or was on Mo or a compound.", "A random 75 early fragments were searched again, about three times as hard and from another seed. In rev-vdW-DF2 that found a state over 0.1 eV lower (3% of a mean formation energy) in 6 of them, by at most 0.8 eV. The larger ones among them had had about 50 to 65 starts on PET-MAD, where later ones have 112."], "first_starts_that_became_something_else_on_PET-MAD": {"HCN* + 2 H*": 1}, "formation_energy_eV": {"reaction": "CH4(g) + NH3(g) → CH3N* + 2 H2(g)", "rev-vdW-DF2": 0.69, "r²SCAN+rVV10": 0.57, "optB88-vdW": 0.45, "RPBE": 0.99, "range": "0.54 eV, 80% of their mean size (0.24 eV without RPBE)", "signs": "agree"}, "in_rev-vdW-DF2": {"bonded": "N to 1 Hf", "bonds_to_the_slab_Å": {"N5–Hf(s)": [1.86]}, "own_bonds_Å": {"C1–H2": 1.11, "C1–H3": 1.11, "C1–H4": 1.11, "C1–N5": 1.42}, "bader_charge_e": -0.98, "bader_charges_e": {"C1": 0.41, "H2": -0.03, "H3": -0.03, "H4": -0.03, "N5": -1.3}, "work_function_eV": {"clean": 2.87, "with_it": 3.35}, "d_band_centre_of_the_bonded_atoms_when_clean_eV": 1.44, "largest_move_of_a_slab_atom_Å": 0.53, "wavenumbers_cm-1": "42 57 75 255 255 480 1073 1073 1234 1385 1424 1426 2824 2852 2855", "poses_and_their_eV_above_it_on_the_structures_mesh": [["N to 1 Hf", 0.0], ["N to 2 Hf", 0.1]], "structure_Å": "C1 0.00 0.00 3.67; H2 0.08 1.02 4.10; H3 -0.90 -0.46 4.14; H4 0.88 -0.57 4.05; N5 -0.07 0.00 2.25; Hf(s) -0.11 0.01 0.39"}, "run_times": ["a search for a fragment's poses with the learned potential PET-MAD (85 atoms): 144 s on 16 vCPUs (AMD EPYC).", "relaxations with a learned potential, and not DFT (85 atoms): 18 s on one shared H100.", "rev-vdW-DF2 relaxation of a slab, 5 runs (80 to 85 atoms): 41 to 981 s each on 16 vCPUs (AMD EPYC, Intel Xeon).", "rev-vdW-DF2 single point on a slab, with a search for lower electronic states, 3 runs (80 to 85 atoms): 50 to 641 s each on 16 vCPUs (AMD EPYC, Intel Xeon).", "r²SCAN+rVV10 single point on a slab, with a search for lower electronic states, 2 runs (80 to 85 atoms): 185 to 227 s each on 16 vCPUs (AMD EPYC, Intel Xeon).", "optB88-vdW single point on a slab, with a search for lower electronic states, 2 runs (80 to 85 atoms): 68 to 115 s each on 16 vCPUs (AMD EPYC).", "RPBE single point on a slab, with a search for lower electronic states, 2 runs (80 to 85 atoms): 60 to 72 s each on 16 vCPUs (AMD EPYC).", "rev-vdW-DF2 force constants of an adsorbate by finite differences in the DFT code (85 atoms): 1,248 s on 16 vCPUs (Intel Xeon)."]}